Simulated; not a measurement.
{"formula": "MnIrSe4", "space_group": "P2/m", "property": "Mössbauer parameters", "of": {"nucleus": "193Ir"}, "method": {"name": "r²SCAN+rVV10", "program": "dft", "known_error": "These runs use the DFT code's usual PAW data, as the ground state did."}, "notes": ["The hyperfine field rests on the calculated magnetic order, leaves out its orbital and dipolar parts, which can be as large, and isn't given as a value. It has hardly been tested at this nucleus, and may be several times off.", "Spin–orbit coupling is left out, which can move the gradients at and beside Ir. In our tests it moved some heavy elements' by next to nothing, and Bi's in Bi₂Se₃ by over half.", "The gradients are those of the magnetic state, whose order, uneven filling of the orbitals or slight distortion can give a site a gradient or an asymmetry that the structure's symmetry forbids.", "The remaining notes are on the crystal's structure and ground state.", "Without a U, r²SCAN+rVV10 can turn an insulating sulfide or selenide with moments into a metal, as r²SCAN did GaV₄S₈ in our tests, though most such metals had no gap in HSE06 either.", "r²SCAN+rVV10 can give a metal moments that are too large, or that the real one lacks, and can choose the wrong order."], "structure": {"cell": {"a": 5.295, "b": 3.674, "c": 6.221, "beta": 89.67}, "sites": [["Mn", "1a", 0, 0, 0], ["Ir", "1f", 0, 0.5, 0.5], ["Se", "2m", 0.2556, 0, 0.6574], ["Se", "2n", 0.2515, 0.5, 0.1617]], "relaxed_in": "r²SCAN+rVV10", "starting_structure": "a calculated one from the Alexandria database"}, "values": {"sites": {"Ir": {"isomer_shift_mm_per_s": -0.61, "quadrupole_splitting_mm_per_s": -1.48, "Vzz_1e21_V_per_m2": -9.41, "asymmetry": 0.36, "Vzz_axis": "along b", "contact_hyperfine_field_T": null}}}, "ground_state": {"method": "r²SCAN+rVV10", "program": "dft", "energy_above_hull_meV_per_atom": 55, "magnetic_order": "antiferromagnetic"}, "notes_on_the_results": {"notes": ["The parameters are for atoms at rest. Velocities are for the γ ray of 73 keV. The splitting has the sign of eQVzz, for the ground level's tabulated quadrupole moment Q of +751 mb (Stone, IAEA, INDC(NDS)-0833, 2021).", "At Ir the calculation gives a contact hyperfine field of zero.", "By Löwdin's projections in the DFT code, Ir's d orbitals hold 7.87 electrons, and dxy + dx²−y² − (dxz + dyz)/2 − dz² is −0.06, with z along the axis of Vzz. These counts move charge from anions to cations, so they compare only between sites with like neighbours, and to about 0.03 electron. A positive imbalance makes Vzz more positive, but uneven p orbitals, which aren't counted, often outweigh it.", "The isomer shift is against Ir metal, from the density at the nucleus by a straight line that is fitted to the measured shifts of 7 sites. So few sites make the known error itself unsure, and five of them are complex ions, which we calculated in salts of our own choice."]}, "run_times": {"this_property": ["r²SCAN+rVV10 single point with electric field gradients (12 atoms, 756 k-points, spin-polarised): 70 s on 16 vCPUs (AMD EPYC).", "r²SCAN+rVV10 single point with electric field gradients on a coarser k-mesh as a check (12 atoms, 360 k-points, spin-polarised): 57 s on 16 vCPUs (Intel Xeon).", "r²SCAN+rVV10 single point (12 atoms, 360 k-points, spin-polarised): 48 s on 16 vCPUs (AMD EPYC).", "Together these used 47 vCPU-minutes."]}}